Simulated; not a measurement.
{"formula": "C38H30Ge2O2Pt", "space_group": "P-1", "property": "band gap", "method": {"name": "HSE06, without phonons or spin–orbit coupling, but for the values that name the coupling", "program": "dft", "known_error": ""}, "notes": ["HSE06's band edges were sought on its k-mesh, at points where the ground state's bands lie at or near their edges, and where its own levels pointed to a narrower gap. So a place that symmetry doesn't fix is usually taken from those bands, and is only rough.", "The change that spin–orbit coupling makes to the gap is from HSE06 made self-consistent with it.", "Coordinates of k are in the reciprocal axes of the conventional cell."], "values": {"band_gap_eV": 2.31, "gap_type": "indirect", "valence_top_at": "zone-boundary point k = (0.5, 0.5, 0.5)", "conduction_bottom_at": "zone-boundary point k = (0, 0.5, 0.5)", "least_direct_gap_eV": 2.36, "least_direct_gap_at": "near k = (0.26, 0.44, 0.45)", "band_gap_with_spin_orbit_eV": 2.33, "least_direct_gap_with_spin_orbit_eV": 2.38}, "structure": {"cell": {"a": 8.37, "b": 9.33, "c": 11.227, "alpha": 72.99, "beta": 78.11, "gamma": 66.16}, "sites": [["Pt", "1a", 0, 0, 0], ["Ge", "2i", 0.1756, 0.0985, 0.8065], ["H", "2i", -0.0181, 0.4205, 0.8875], ["H", "2i", 0.0343, 0.3884, 0.5877], ["H", "2i", 0.0243, 0.0684, 0.2541], ["H", "2i", 0.0657, 0.6462, 0.8815], ["H", "2i", 0.1833, 0.5418, 0.5611], ["H", "2i", 0.1517, 0.3954, 0.3079], ["H", "2i", 0.2375, 0.9991, 0.4014], ["H", "2i", 0.2276, 0.3299, 0.0988], ["H", "2i", 0.3199, 0.7322, 0.5548], ["H", "2i", 0.3518, 0.959, 0.5809], ["H", "2i", 0.3671, 0.6391, 0.798], ["H", "2i", 0.3634, 0.2502, 0.4678], ["H", "2i", 0.4206, 0.5922, 0.2872], ["H", "2i", 0.4971, 0.1809, 0.7194], ["H", "2i", 0.4913, 0.8774, 0.949], ["C", "2i", 0.0208, 0.1553, 0.6776], ["C", "2i", 0.0251, 0.6967, 0.4098], ["C", "2i", 0.058, 0.9521, 0.3209], ["C", "2i", 0.1136, 0.4157, 0.8495], ["C", "2i", 0.147, 0.6569, 0.4933], ["C", "2i", 0.1608, 0.5438, 0.8464], ["C", "2i", 0.1793, 0.913, 0.4041], ["C", "2i", 0.1804, 0.7944, 0.0352], ["C", "2i", 0.2246, 0.7647, 0.49], ["C", "2i", 0.2335, 0.2826, 0.8046], ["C", "2i", 0.2767, 0.3039, 0.2868], ["C", "2i", 0.3291, 0.5406, 0.7989], ["C", "2i", 0.3183, 0.2667, 0.17], ["C", "2i", 0.4, 0.9326, 0.7683], ["C", "2i", 0.4013, 0.2823, 0.7552], ["C", "2i", 0.3955, 0.2224, 0.3763], ["C", "2i", 0.444, 0.8955, 0.6512], ["C", "2i", 0.4487, 0.4104, 0.7519], ["C", "2i", 0.4786, 0.1493, 0.1429], ["O", "2i", 0.2877, 0.6695, 0.0565]], "relaxed_in": "r²SCAN+rVV10", "starting_structure": "a measured one from the Crystallography Open Database"}, "ground_state": {"method": "r²SCAN+rVV10", "program": "dft", "energy_above_hull_meV_per_atom": 223, "band_gap_eV": 1.65, "band_gap_with_spin_orbit_eV": 1.67, "magnetic_order": "none"}, "notes_on_the_results": {"notes": ["The remaining notes are on the crystal's structure and ground state.", "Its volume ends 7% smaller than in the measured structure from which it began. The calculation leaves out thermal and zero-point expansion."]}, "run_times": {"this_property": ["HSE06 single point with band energies, 2 runs (73 atoms): 31 s (8 k-points, bands at 1 k-point) and 48 s (12 k-points, bands at 7 k-points) on 32 vCPUs (Intel Xeon).", "HSE06+SOC single point with band energies (73 atoms, 8 k-points, bands at 1 k-point): 4.3 min on 32 vCPUs (Intel Xeon).", "Together these used 3.0 vCPU-hours."]}}